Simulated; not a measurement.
{"formula": "BiGeSbO6", "space_group": "P-31c", "property": "lattice thermal conductivity", "of": {"temperature_K": 300}, "method": {"name": "the phonons' Boltzmann equation with three-phonon, four-phonon and isotope scattering, and wave-like tunnelling between branches, on forces from r²SCAN", "program": "The DFT code, phono3py 4.13 and FourPhonon 1.3, with our own scripts for the force constants", "known_error": "In our test of r²SCAN near 300 K on 44 crystals that are bonded in three dimensions, it lay typically 13% above single crystals' measured values and 50% above polycrystals', and one in ten was off by a factor of 2."}, "notes": ["The crystal is taken as perfectly ordered, and any mixing of its elements on one kind of site, as in a solid solution, would usually lower the conductivity, and greatly if their masses differ widely.", "The conductivity is a mean over directions, for the perfect lattice as it is at 0 K, whether or not that survives to this temperature.", "The force constants were fitted to the forces in 78 randomly displaced supercells, with Born charges found by perturbation theory with r²SCAN.", "The strongest bonds set the cubic forces' share, which says little of a loosely held atom.", "The carriers' medians are weighted by the heat that each mode carries, and that of the free path needn't be the product of the other two. These medians follow whichever modes still carry the heat, so more scattering can raise them.", "Branches are counted from the lowest at each wavevector.", "The phonons' mesh has 405 wavevectors, and a listed mode's share of the heat is that of all its equivalent wavevectors together. The modes nearest Γ also stand for the longer waves that the mesh misses, so their shares, and those of the lowest frequencies, depend on the mesh.", "Tunnelling between branches is in the conductivity, and is left out of the shares of the heat and of the medians.", "Wavevectors q are in the reciprocal axes of the conventional cell.", "The vibrations are calculated without spin–orbit coupling, which can shift them with such heavy atoms.", "The remaining notes are on the crystal's structure and ground state.", "With spin–orbit coupling a gap in r²SCAN is usually too narrow, so it needn't be nearer the real one than the gap without."], "structure": {"cell": {"a": 5.139, "c": 10.026}, "sites": [["Bi", "2b", 0, 0, 0], ["Ge", "2c", "1/3", "2/3", 0.25], ["Sb", "2d", "2/3", "1/3", 0.25], ["O", "12i", 0.0121, 0.378, 0.1433]], "relaxed_in": "r²SCAN", "starting_structure": "a calculated one from the Alexandria database"}, "values": {"conductivity_W_per_m_K": 6.3, "conductivity_by_axis_W_per_m_K": {"a": 6.9, "b": 6.9, "c": 4.9}, "isotopically_pure_conductivity_W_per_m_K": 6.3, "conductivity_in_100_nm_grains_W_per_m_K": 4.7, "conductivity_by_axis_within_one_100_nm_grain_W_per_m_K": {"a": 5.2, "b": 5.2, "c": 3.6}, "frequency_below_which_heat_is_carried_in_100_nm_grains_cm-1": {"50%": 95, "90%": 355}, "percent_of_heat_by_the_lowest_three_branches_in_100_nm_grains": 39, "lattice_thermal_diffusivity_mm2_per_s": 2.6, "isochoric_heat_capacity_MJ_per_m3_K": 2.44, "heat_carriers": {"median_free_path_nm": 20, "median_speed_km_per_s": 2.4, "median_lifetime_ps": 10, "percent_of_heat_capacity_that_carries_half_the_heat": 2.0}, "frequency_below_which_heat_is_carried_cm-1": {"50%": 65, "90%": 314}, "percent_of_heat_by_frequency_cm-1": {"0 to 50": 28, "50 to 100": 35, "100 to 150": 11, "150 to 200": 7, "200 to 250": 3, "250 to 300": 3, "300 to 350": 5, "350 to 400": 2, "400 to 450": 1, "over 450": 5}, "percent_of_heat_by_branch": {"1": 19, "2": 18, "3": 16, "4": 2, "5": 6, "6": 2, "7 to 54": 38}, "modes_that_carry_the_most_heat": [{"branch": 3, "at": "q = (1/9, 0, 0)", "equivalent_wavevectors": 6, "frequency_cm-1": 53, "speed_km_per_s": 5.9, "lifetime_ps": 21, "percent_of_heat": 6.4}, {"branch": 2, "at": "q = (1/9, 0, 1/5)", "equivalent_wavevectors": 12, "frequency_cm-1": 33, "speed_km_per_s": 3.4, "lifetime_ps": 31, "percent_of_heat": 5.1}, {"branch": 1, "at": "q = (1/9, 0, 1/5)", "equivalent_wavevectors": 12, "frequency_cm-1": 31, "speed_km_per_s": 2.7, "lifetime_ps": 46, "percent_of_heat": 4.8}, {"branch": 3, "at": "q = (1/9, 0, 1/5)", "equivalent_wavevectors": 12, "frequency_cm-1": 61, "speed_km_per_s": 5.2, "lifetime_ps": 12, "percent_of_heat": 4.6}, {"branch": 1, "at": "q = (1/9, 0, 0)", "equivalent_wavevectors": 6, "frequency_cm-1": 22, "speed_km_per_s": 2.4, "lifetime_ps": 56, "percent_of_heat": 2.8}, {"branch": 2, "at": "q = (1/9, 0, 0)", "equivalent_wavevectors": 6, "frequency_cm-1": 31, "speed_km_per_s": 3.4, "lifetime_ps": 26, "percent_of_heat": 2.7}, {"branch": 3, "at": "q = (0, 0, 1/5)", "equivalent_wavevectors": 2, "frequency_cm-1": 33, "speed_km_per_s": 4.9, "lifetime_ps": 43, "percent_of_heat": 2.5}, {"branch": 1, "at": "q = (1/9, 0, 2/5)", "equivalent_wavevectors": 12, "frequency_cm-1": 42, "speed_km_per_s": 2.4, "lifetime_ps": 28, "percent_of_heat": 1.8}], "heat_capacity_weighted_anharmonic_linewidth_percent_of_frequency": 1.4, "cubic_forces_at_classical_thermal_displacements_percent_of_harmonic": 13, "four_phonon_percent_of_heat_carrying_phonons_scattering": 7, "tunnelling_percent_of_conductivity": 7}, "ground_state": {"method": "r²SCAN", "program": "dft", "energy_above_hull_meV_per_atom": 3, "magnetic_order": "none"}, "notes_on_the_results": {"notes": ["The conductivity would be 8% higher without four-phonon scattering, and 1% lower in the relaxation-time approximation.", "Our own correction for the longest sound waves, which phono3py's mesh samples poorly, gives 11% of the conductivity.", "The grains' walls are taken to scatter every phonon. The conductivity in grains includes 0.43 W/(m K) of tunnelling, which was calculated again with the walls' scattering added to the modes' widths. The values by axis within one grain include tunnelling.", "Tunnelling isn't calculated again for the mean values without four-phonon scattering and with one isotope of each element, but is held at 0.43 W/(m K).", "By the fitted force constants, the lowest optical mode at Γ is 77 cm⁻¹, moving the atoms mostly perpendicular to c, with 99% of its kinetic energy on Bi; and the lowest mode of the waves that double the cell, at M, is 48 cm⁻¹, with 63% of its kinetic energy on Bi, 21% on Sb and 10% on O. A mode can be low because its atoms are heavy, so these shares needn't show which atom is held most loosely.", "A separate calculation of its harmonic spectrum, by frozen waves, found no imaginary mode at its own wavevectors.", "The remaining notes are on the crystal's structure and ground state.", "Without spin–orbit coupling, a wide gap in r²SCAN of an oxide of Bi is typically within about 10% of the measured edge of absorption."]}, "run_times": {"this_property": ["Drawing of randomly displaced supercells: 2 s on 4 vCPUs (AMD EPYC).", "r²SCAN single point, 76 runs: from 7 s (54 atoms, 2×2×2 k-mesh) to 23 s (90 atoms, 2×2×2 k-mesh) on 16 vCPUs (AMD EPYC), summing to 16 min.", "r²SCAN single point, 6 runs (54 atoms, 6 k-points): 17 to 20 s each on 4 vCPUs (AMD EPYC), summing to 1.9 min.", "r²SCAN DFPT permittivity and Born charges with their ground state (18 atoms, 48 k-points, further k-points of its own for the field's response): 27 s on 16 vCPUs (AMD EPYC).", "phono3py and FourPhonon, phonon Boltzmann transport with three-phonon scattering and randomly sampled four-phonon processes, after a fit of force constants to given forces (18 atoms, 405 three-phonon q-points): 3.6 min on 16 vCPUs (Intel Xeon).", "Together these used 5.6 vCPU-hours."]}}